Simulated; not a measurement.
{"formula": "Tl3Sc2PuSe6", "space_group": "C2/m", "property": "effective masses", "method": {"name": "r²SCAN+rVV10 without spin–orbit coupling or phonons, as the bare bands' conductivity masses, averaged over each edge's carriers at 300 K", "program": "The DFT code and BoltzTraP2 26.3.1"}, "notes": ["A carrier's mass is the harmonic mean over directions.", "The distance to the next band is the least at one k-point, among the states within 0.1 eV of the edge.", "The masses are averaged over magnetic domains.", "The moments are held in their order, which a real crystal may have lost at 300 K. Another order, even of nearly the same energy, can halve or double a heavy mass.", "Values are capped at 50 mₑ. A heavier mass is only rough, and the interpolation's noise can make it far too light.", "In reality an actinide's 5f bands are much changed by spin–orbit coupling and by correlation, which are left out, so the figures for any edge that is made of them are only a rough guide.", "The remaining notes are on the crystal's structure and ground state.", "A partly filled 5f shell has several states in r²SCAN, and a calculation can end in one that is up to 0.1 eV per atom above the lowest, with another gap and another ranking of the magnetic orders.", "r²SCAN puts the filled 5f levels of plutonium too high and the empty ones too low, so the real gap may be much wider than r²SCAN's.", "r²SCAN+rVV10 can choose the wrong magnetic order, or give one to a crystal that really has none."], "caution": "Some of these results are doubtful; see the notes after them.", "structure": {"cell": {"a": 7.006, "b": 12.123, "c": 7.985, "beta": 106.98}, "sites": [["Tl", "2a", 0, 0, 0], ["Tl", "4g", 0, 0.3386, 0], ["Sc", "4h", 0, 0.167, 0.5], ["Pu", "2d", 0, 0.5, 0.5], ["Se", "4i", 0.2143, 0, 0.6966], ["Se", "8j", 0.2429, 0.3243, 0.7014]], "relaxed_in": "r²SCAN+rVV10", "starting_structure": "a calculated one from the Alexandria database"}, "values": {"electron_mass_mₑ": 13, "electron_masses_by_direction_mₑ": {"along a": 6.9, "along b": 16, "normal to the ab plane": "over 50"}, "electron_density_of_states_mass_mₑ": 13, "effective_density_of_conduction_states_at_300_K_per_cm3": 1.2e+21, "distance_to_the_next_conduction_band_of_its_spin_eV": 0.01, "hole_mass_mₑ": 12, "hole_masses_by_direction_mₑ": {"at 5° from the normal to the ab plane": 7.1, "along b": 14, "at 5° from a": 24}, "hole_density_of_states_mass_mₑ": 3.4, "effective_density_of_valence_states_at_300_K_per_cm3": 1.6e+20, "distance_to_the_next_valence_band_of_its_spin_eV": 0.05}, "ground_state": {"method": "r²SCAN+rVV10", "program": "dft", "energy_above_hull_meV_per_atom": 8, "magnetic_order": "antiferromagnetic"}, "notes_on_the_results": {"notes": ["Electrons: 6.94 mₑ along a, 15.6 along b and 56 normal to the ab plane, with a harmonic mean of 13.3. Their density-of-states mass, with all bands and valleys, is 13.0 mₑ. At the edge's own wavevector, the next band of its spin lies 0.10 eV higher. Among the states within 0.1 eV of the edge, that vertical distance falls to about 0.01 eV.", "The gap of these bands, 0.85 eV, is well under HSE06's, 1.50, so their edges may be other states than the real ones, or have other shapes.", "The magnetic cell is twice as large as the crystal's primitive cell. That folds the bands, so the next band can be the same one, brought from another wavevector.", "The remaining notes are on the crystal's structure and ground state.", "The ground state's moments on plutonium are the spins alone, without the orbital moments that spin–orbit coupling brings. The real moments on plutonium, and their order, may be quite different, or they may vanish.", "In its magnetic order, a distortion strains the crystal by up to 0.3%, which is averaged out in the structure that is given.", "The ground state's band edges weren't searched for again with spin–orbit coupling, so its gap with that may be too wide."], "on_the_method": {"known_error": "We have no test on magnets or on bands as narrow as its electrons' and holes', whose masses depend strongly on the functional, and whose real carriers often hop as small polarons."}}, "run_times": {"this_property": ["r²SCAN+rVV10 single point with band energies, 6 runs (24 atoms, 90 k-points, spin-polarised): from 5.0 min (bands at 46 k-points) to 43 min (bands at 320 k-points) on 16 vCPUs (Intel Xeon), summing to 1.8 h.", "BoltzTraP2, band interpolation and Boltzmann transport (24 atoms, 18 bands, 670 irreducible k-points): 32 s on 4 vCPUs (Intel Xeon).", "Together these used 28 vCPU-hours."]}}